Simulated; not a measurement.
{"formula": "Rb3Co2H9", "space_group": "P6_3/mmc", "property": "spin–orbit splittings at the band edges", "method": {"name": "r²SCAN with spin–orbit coupling", "program": "dft", "known_error": "In our tests on 11 semiconductors with no atom heavier than tellurium, r²SCAN's split-off energies were typically 5% under the measured ones (in Carrier and Wei, arXiv:cond-mat/0403409), while its gaps are usually too narrow, and its spin splittings have had only one test against measurement (Sakano et al., arXiv:1205.3005)."}, "notes": ["The bands, and so the gap, were made self-consistent with spin–orbit coupling, with no atom moved.", "The crystal has an inversion, which with time reversal keeps every level twofold, so no band's spins are split.", "The remaining notes are on the crystal's structure and ground state.", "The gap in r²SCAN is typically 20 to 30% too narrow, by our tests."], "structure": {"cell": {"a": 5.845, "c": 14.08}, "sites": [["Rb", "2b", 0, 0, 0.25], ["Rb", "4f", "1/3", "2/3", 0.0847], ["Co", "4f", "1/3", "2/3", 0.6712], ["H", "6h", 0.5418, 0.0836, 0.25], ["H", "12k", 0.2175, 0.435, 0.605]], "relaxed_in": "r²SCAN", "starting_structure": "a guess, made by putting other elements into a known structure and scaling its cell"}, "values": {"r²SCAN_gap_without_the_coupling_eV": 1.89, "r²SCAN_gap_with_the_coupling_eV": 1.89, "valence_top_at": "Γ", "conduction_bottom_at": "M", "valence_spin_splitting_meV": 0, "valence_spin_splitting_coefficient_α_eV_Å": 0, "conduction_spin_splitting_meV": 0, "conduction_spin_splitting_coefficient_α_eV_Å": 0}, "ground_state": {"method": "r²SCAN", "program": "dft", "energy_above_hull_meV_per_atom": 0, "magnetic_order": "none"}, "notes_on_the_results": {"notes": ["Without the coupling, neither edge is a threefold level that lies clear of the other bands, so no split-off energy is given."]}, "run_times": {"this_property": ["r²SCAN+SOC single point with band energies (28 atoms, 32 k-points, with a search for the band edges over many further k-points): 14 s on 16 vCPUs (Intel Xeon)."]}}